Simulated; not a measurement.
{"formula": "Sc2CrSbO8", "space_group": "Cmmm", "property": "electric field gradients and quadrupole couplings", "method": {"name": "r²SCAN+U (U = 1 eV on Cr)", "program": "dft", "known_error": "In our tests on 74 crystals, none a known magnet or with a U, 83 quadrupole couplings lay typically 10% from the measured ones, but small ones can be far off, and in four salts with nearly degenerate d orbitals Fe's Mössbauer splittings were mostly 1.6 to 3 times too large."}, "notes": ["The gradients are for atoms at rest. Vzz is the tensor's principal value of largest size. A coupling is the size of eQVzz/h, for the isotope's tabulated quadrupole moment Q (Stone, IAEA, INDC(NDS)-0833, 2021). A site's number counts its element's sites in the structure's order.", "Spin–orbit coupling is left out, which can move the gradients at and beside Sb. In our tests it moved some heavy elements' by next to nothing, and Bi's in Bi₂Se₃ by over half.", "The gradients are those of the magnetic state, whose order, uneven filling of the orbitals or slight distortion can give a site a gradient or an asymmetry that the structure's symmetry forbids. Where it makes a site's atoms differ, the largest is given. An NQR line leaves out the hyperfine field of that order, which would split it.", "The remaining notes are on the crystal's structure and ground state.", "r²SCAN+U can choose the wrong magnetic order, or give one to a crystal that really has none."], "caution": "Some of these results are doubtful; see the notes after them.", "structure": {"cell": {"a": 6.514, "b": 6.727, "c": 6.159}, "sites": [["Sc", "4k", 0, 0, 0.2486], ["Cr", "2b", 0.5, 0, 0], ["Sb", "2c", 0.5, 0, 0.5], ["O", "4g", 0.2269, 0, 0], ["O", "4h", 0.2017, 0, 0.5], ["O", "8n", 0, 0.3141, 0.2423]], "relaxed_in": "r²SCAN+U (U = 1 eV on Cr)", "starting_structure": "a calculated one from the Alexandria database"}, "values": {"sites": {"Sc": {"Vzz_1e21_V_per_m2": -0.3, "asymmetry": 0.86, "isotope": "45Sc", "quadrupole_coupling_size_MHz": 1.6, "highest_NQR_line_MHz": 0.315}, "Cr": {"Vzz_1e21_V_per_m2": -1.22, "asymmetry": 0.87, "isotope": "53Cr", "quadrupole_coupling_size_MHz": 4.42, "highest_NQR_line_MHz": 2.47}, "Sb": {"Vzz_1e21_V_per_m2": 10.6, "asymmetry": 0.55, "Vzz_axis": "along b", "isotope": "121Sb", "quadrupole_coupling_size_MHz": 139, "highest_NQR_line_MHz": 39.7}, "O1": {"Vzz_1e21_V_per_m2": -2.31, "asymmetry": 0.94, "isotope": "17O", "quadrupole_coupling_size_MHz": 1.43, "highest_NQR_line_MHz": 0.383}, "O2": {"Vzz_1e21_V_per_m2": 8.7, "asymmetry": 0.13, "isotope": "17O", "quadrupole_coupling_size_MHz": 5.39, "highest_NQR_line_MHz": 1.61}, "O3": {"Vzz_1e21_V_per_m2": -8.29, "asymmetry": 0.91, "isotope": "17O", "quadrupole_coupling_size_MHz": 5.13, "highest_NQR_line_MHz": 1.38}}}, "ground_state": {"method": "r²SCAN+U", "program": "dft", "energy_above_hull_meV_per_atom": 99, "magnetic_order": "ferromagnetic", "kind_of_order_is_decided_in_this_method": false}, "notes_on_the_results": {"notes": ["By Löwdin's projections, Sb's p orbital along the axis of Vzz holds 0.57 electrons, and the two across it 0.59 each on average. These counts move charge from anions to cations, so they compare only between sites with like neighbours, and to about 0.03 electron. In our tests an imbalance of under 0.2 electron followed the gradient poorly.", "Where the asymmetry is near 1, Vzz's sign and axis say little.", "The remaining notes are on the crystal's structure and ground state.", "The magnetic order is undecided, since the lowest states are too close to rank with confidence.", "The gap depends on the order: in r²SCAN+U and on the same k-points, another state, with opposed spins and no net moment, has a gap that is 0.09 eV wider.", "The electrons with a U may settle in several states, and this is the lowest that a search found in this cell.", "In our tests on oxides of tetravalent or pentavalent Cr, so narrow a gap in r²SCAN with a U was typically a quarter of HSE06's. So it may be several times too narrow, though the only one that we could set against measurement was too wide."]}, "run_times": {"this_property": ["r²SCAN+U single point with electric field gradients (12 atoms, 288 k-points, spin-polarised): 58 s on 4 vCPUs (AMD EPYC).", "r²SCAN+U single point (12 atoms, 288 k-points, spin-polarised): 56 s on 4 vCPUs (AMD EPYC).", "Together these used 7.6 vCPU-minutes."]}}